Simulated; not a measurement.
{"formula": "Sr3P2O2S6", "space_group": "P-3m1", "property": "refractive index and optical absorption", "method": {"name": "r²SCAN by independent particles, moved to HSE06's gap, without excitons, local fields, phonons or spin–orbit coupling", "program": "dft", "known_error": "In our tests on 54 crystals with direct gaps over 1.2 eV, it missed the refractive index measured below the gap by 3% on average, while Abbe numbers were about a quarter too high, and absorption near the edge was often only half the measured."}, "notes": ["Local fields, which are strong in a molecule or a molecular ion, would lower the index most along its bonds, and can halve the birefringence.", "The onsets share the error of HSE06's gap. In our tests on 150 semiconductors to which it gave 1 to 4 eV, HSE06 missed the measured gap by 0.3 eV on average, and was up to about 1 eV too narrow in ionic ones.", "The remaining notes are on the crystal's structure and ground state.", "The gap in r²SCAN is typically 20 to 30% too narrow, by our tests."], "values": {"refractive_index_at_long_wavelengths": 2.04, "electronic_permittivity": 4.18, "refractive_index_at_589_nm": 2.11, "refractive_index_at_589_nm_by_polarisation": {"across c": 2.15, "along c": 2.01}, "birefringence_at_long_wavelengths": 0.117, "birefringence_at_589_nm": 0.143, "abbe_number": 24, "onset_of_direct_absorption_at_1_per_μm_eV": 3.73, "onset_above_band_gap_eV": 0.91, "onset_of_direct_absorption_at_10_per_μm_eV": 5.03, "direct_absorption_at_589_nm_per_μm": 0, "efficiency_of_an_ideal_solar_cell_0.5_μm_thick_by_direct_absorption_percent": 0.5}, "structure": {"cell": {"a": 6.761, "c": 7.428}, "sites": [["Sr", "1a", 0, 0, 0], ["Sr", "2d", "1/3", "2/3", 0.3471], ["P", "2d", "1/3", "2/3", 0.8215], ["O", "2d", "1/3", "2/3", 0.0251], ["S", "6i", 0.1741, 0.8259, 0.7077]], "relaxed_in": "r²SCAN", "starting_structure": "a calculated one, made by putting other elements into a structure from the Materials Project or the Crystallography Open Database and relaxing it with the learned potential PET-OMat"}, "ground_state": {"method": "r²SCAN", "program": "dft", "energy_above_hull_meV_per_atom": 53, "magnetic_order": "none"}, "notes_on_the_results": {"notes": ["Every transition is moved up by 0.66 eV, which makes the least direct gap 2.83 eV, as in HSE06. That is also its band gap.", "The transition across r²SCAN's least direct gap, at Γ, is forbidden or nearly so: its Kane energy 2|p|²/m is under 0.01 eV. The first transition at that point whose mean Kane energy is 1 eV or more lies 2.38 eV higher.", "Direct absorption that is under 1 per μm, but can still matter in a thick piece, begins at the least direct gap of 2.83 eV.", "Some polarisation reaches 1 per μm at 3.67 eV, and at 4.97 eV all of them do, a spread of 1.29 eV. By axis, it is first reached at 3.67 eV across c and 4.97 eV along c.", "Up to 10 eV, the mean ε₂, smoothed, has a peak of 8.6 at 6.9 eV.", "Sunlight (AM1.5G) offers 2.9 mA/cm² above the band gap of 2.83 eV, of which a film 500 nm thick on a mirror, with no reflection at its front, absorbs 0.2. With only the radiative loss of a perfect absorber with that gap, a film's efficiency would be 0.5%."]}, "run_times": {"this_property": ["HSE06 single point with band energies (13 atoms, 36 k-points, bands at 2 k-points): 16 s on 16 vCPUs (AMD EPYC).", "r²SCAN single point with independent-particle optics, 2 runs (13 atoms, 4×4×4 k-mesh): 13 s (1 k-point for the optics, 38 empty bands) and 7.0 min (71 empty bands) on 4 vCPUs (AMD EPYC).", "Together these used 33 vCPU-minutes."]}}